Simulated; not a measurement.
{"formula": "ScHfCu6", "space_group": "Pmm2", "property": "orbital make-up of the electronic states", "method": {"name": "r²SCAN, with Löwdin's projections of the states", "program": "our DFT code", "known_error": "In our tests on 61 crystals, our DFT code and VASP agreed within 0.05 eV on a centre and 1 point on a share nine times in ten, but another choice of orbitals often changes a share by 10 to 60% of itself, and typically moves a centre by 0.1 eV, or by 0.3 for an early metal's d and 0.7 for a metal's p."}, "notes": ["Our DFT code projects the states on free atoms' orbitals, made orthogonal by Löwdin's method, and our own script averages over energy, so counts and shares are approximate.", "A shell's centre is the mean energy of the middle 80% of its filled states, over all its element's atoms, and its marks are the means around their 10% and 90% points. Its count includes its share of the bonds, so a formally empty shell has one too.", "Energies are from the Fermi level, and states are counted down to −12 eV, or −17 for Sc 3d and Hf 5d. A shell may have gaps between its marks, so its centre is a mean and needn't be a level. Weight in a distant band can pull a mark far out, and the centre too.", "Densities of states are of both spins, and are converged to about 5%, except beside narrow peaks and in dips. Those at the Fermi level are averaged over about 0.1 eV, so beside a steep edge they take in its tail.", "The rest of the states lies in shells that aren't named, such as most elements' outer s, or in no orbital, as between the atoms. Most metals' empty p shells aren't projected on, so their neighbours' counts and shares take in part of that weight.", "The d shell of Sc is wide enough to take in part of the neighbours' states, so its weight in the filled states and at the Fermi level can be too high.", "These states are calculated without spin–orbit coupling, which would split Hf 5d."], "structure": {"cell": {"a": 4.41, "b": 5.486, "c": 4.588}, "sites": [["Sc", "1a", 0, 0, 0], ["Hf", "1d", 0.5, 0.5, 0.2999], ["Cu", "1b", 0, 0.5, 0.9592], ["Cu", "1c", 0.5, 0, 0.3425], ["Cu", "2g", 0, 0.2578, 0.4927], ["Cu", "2h", 0.5, 0.2448, 0.8045]], "relaxed_in": "r²SCAN", "starting_structure": "a calculated one from the Open Quantum Materials Database"}, "values": {"filled_shells": {"Sc 3d": {"electrons_per_atom": 2.0, "centre_eV": -2.43, "lower_mark_eV": -5.0, "upper_mark_eV": -0.3}, "Hf 5d": {"electrons_per_atom": 3.4, "centre_eV": -2.73, "lower_mark_eV": -5.2, "upper_mark_eV": -0.4}, "Cu 3d": {"electrons_per_atom": 9.7, "centre_eV": -3.37, "lower_mark_eV": -4.5, "upper_mark_eV": -2.4}}, "states_at_the_fermi_level_per_eV_per_atom": 0.43, "mean_states_per_eV_per_atom_in_ranges_from_the_fermi_level": {"−1.5 to 0 eV": 0.45, "−0.3 to 0 eV": 0.41, "0 to 0.3 eV": 0.47, "0 to 1.5 eV": 0.4}, "shares_at_the_fermi_level_percent": {"Hf 5d": 29, "Sc 3d": 19, "Cu 3d": 15, "the rest": 37}, "states_at_the_fermi_level_per_eV_per_atom_of_its_element": {"Sc 3d": 0.66, "Hf 5d": 1.01, "Cu 3d": 0.087}}, "ground_state": {"method": "r²SCAN", "program": "our DFT code", "energy_above_hull_meV_per_atom": 33, "magnetic_order": "none"}, "notes_on_the_results": {"notes": ["Within 1.5 eV of the Fermi level the density of states, per eV and atom and averaged over about 0.1 eV, is highest (0.61) at the upper end of that range. Within 1.5 eV of the Fermi level it is lowest (0.32) at +0.90 eV."]}, "run_times": {"this_property": ["Our DFT code, r²SCAN single point with density of states (8 atoms, 448 k-points, 2,520-point k-mesh for the density of states): 47 s on 16 vCPUs (AMD EPYC)."]}}